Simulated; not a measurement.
{"formula": "Ag2HgSnSe3S", "space_group": "Cm", "property": "Bader charges", "method": {"name": "r²SCAN+rVV10, with Bader's analysis of the density", "program": "our DFT code", "known_error": "In our tests on over 100 crystals, our DFT code's and VASP's mean charges of an element differed by 0.01 e in the median, and by about 0.3 e at most, in perchlorates, where our DFT code's match a calculation with all the electrons."}, "notes": ["A Bader charge is not an oxidation state: in a salt it's usually smaller, and in an alloy it also counts how the atoms share the space.", "Our own script averages the atoms' charges, and gives any maximum of the density on a bond between two like atoms of a non-metal or metalloid to those atoms.", "The values leave out spin–orbit coupling.", "The remaining notes are on the crystal's structure and ground state.", "The ground state's two gaps alone don't show whether spin–orbit coupling has inverted the bands.", "r²SCAN+rVV10 puts Cu's and Ag's filled d levels too high, so such a compound's gap is typically 0.6 to 1.1 eV too narrow, and can close."], "structure": {"cell": {"a": 8.327, "b": 8.425, "c": 7.347, "beta": 124.24}, "sites": [["Ag", "4b", 0, 0.2289, 0], ["Hg", "2a", 0.5323, 0, 0.483], ["Sn", "2a", 1.0214, 0, 0.4844], ["Se", "2a", 0.6492, 0, 0.2161], ["Se", "4b", 0.1242, 0.242, 0.7357], ["S", "2a", 0.1463, 0, 0.2558]], "relaxed_in": "r²SCAN+rVV10", "starting_structure": "a calculated one from the Open Quantum Materials Database"}, "values": {"mean_charges_e": {"Ag": 0.35, "Hg": 0.47, "Sn": 1.34, "Se": -0.58, "S": -0.77}, "mean_basin_volumes_Å3": {"Ag": 23.1, "Hg": 26.5, "Sn": 21.1, "Se": 30.8, "S": 26.8}}, "ground_state": {"method": "r²SCAN+rVV10", "program": "our DFT code", "energy_above_hull_meV_per_atom": 24, "magnetic_order": "none"}, "run_times": {"this_property": ["Our DFT code, r²SCAN+rVV10 single point with Bader charges (8 atoms, 180 k-points): 44 s on 4 vCPUs (Intel Xeon)."]}}